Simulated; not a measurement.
{"formula": "MgRuSn", "space_group": "Imma", "property": "band gap", "method": {"name": "HSE06, without phonons or spin–orbit coupling", "program": "dft", "known_error": "In our tests HSE06 closed several narrow gaps, of up to 0.3 eV, and an optical one of 0.75 eV. A zero can also be false where the real crystal has a lower symmetry."}, "values": {"band_gap_eV": 0.0, "band_gap_with_spin_orbit_eV": null}, "structure": {"cell": {"a": 6.001, "b": 6.418, "c": 6.271}, "sites": [["Mg", "4a", 0, 0, 0], ["Ru", "4c", 0.25, 0.25, 0.25], ["Sn", "4b", 0, 0, 0.5]], "relaxed_in": "r²SCAN", "starting_structure": "a calculated one from the Alexandria database"}, "ground_state": {"method": "r²SCAN", "program": "dft", "energy_above_hull_meV_per_atom": 55, "band_gap_eV": 0.0, "band_gap_with_spin_orbit_eV": 0.0, "magnetic_order": "none"}, "notes_on_the_results": {"notes": ["HSE06 with spin–orbit coupling wasn't run, since so plain a metal would have no gap with it either.", "The remaining notes are on the crystal's structure and ground state.", "The crystal lies 55 meV per atom above another structure of this formula, one from OQMD in space group P4/nmm."]}, "run_times": {"this_property": ["HSE06 single point with band energies (6 atoms, 108 k-points, bands at 9 k-points): 33 s on 16 vCPUs (Intel Xeon)."]}}